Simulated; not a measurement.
{"series": "Core levels after adsorption of Hacac on the close-packed faces of bare metals", "what_changes": "the metal", "about": "These values are gathered from the members' own records, and the series may have further members that aren't given here. A pair of members is compared in the methods that have both. The methods disagree on it if two put it in opposite orders, each by more than any stated margin, and it's otherwise too close to tell if one is within that margin. Signs are counted likewise. A percentage is null where the mean size is within the margin. Agreement between methods doesn't show that they're right.", "quantities": [{"quantity": "O 1s binding energy from the Fermi level, in eV", "methods_and_checks": ["Plane-wave PAW DFT in VASP 6.6.1, as the difference of total energies with and without a core hole, corrected on a surface for the hole's periodic images. Each functional takes the same structure, which r²SCAN+rVV10 in our DFT code relaxed, mostly from a learned potential's proposal. Each element's binding energies are tied to one measured line, so the functionals' agreement on their size shows little, and it's their changes between members that test them. The runs have a frozen core, and on our test molecules r²SCAN's 2p shifts of Al, Si, P and S were on average 6 to 7% larger than all-electron PySCF's, by up to 0.6 eV, and some metals' were off by as large a share or more. A small shift whose initial- and final-state parts nearly cancel can be off by a larger one. A member with unlike atoms of an element gives the sort that its note names. Unless the quantity names an element, that atom can be of another element from one member to the next, as the one that binds comes first. Outside metals each face has its own zero, its vacuum level, so a change of binding energy between faces includes that of their potentials, and spectra wouldn't show it as it stands. Members can differ in their site and coverage, and their own records have the known errors."], "members": [{"member": "bare Al(111)", "note": "1s of O in Hacac, bonded to C, and to Al of the surface; its sort is unchecked against measurements", "r²SCAN": 531.42, "RPBE": 531.36, "PBEsol": 531.57}, {"member": "bare Co(0001)", "note": "1s of O in Hacac, bonded to C, and to 3 Co of the surface; its sort is unchecked against measurements", "r²SCAN": 531.36, "RPBE": 531.28, "PBEsol": 531.45}, {"member": "bare Cu(111)", "note": "1s of O in Hacac, bonded to C, and to Cu of the surface; its sort is unchecked against measurements", "r²SCAN": 531.33, "RPBE": 531.24, "PBEsol": 531.35}, {"member": "bare Mo(110)", "note": "1s of O in Hacac, bonded to C, and to Mo of the surface; its sort is unchecked against measurements", "r²SCAN": 531.17, "RPBE": 531.17, "PBEsol": 531.34}, {"member": "bare Ru(0001)", "note": "1s of O in Hacac, bonded to C, and to Ru of the surface; its sort is unchecked against measurements", "r²SCAN": 531.13, "RPBE": 531.12, "PBEsol": 531.28}, {"member": "bare Rh(111)", "note": "1s of O in Hacac, bonded to C, and to Rh of the surface; its sort is unchecked against measurements", "r²SCAN": 530.34, "RPBE": 530.39, "PBEsol": 530.55}, {"member": "bare Pd(111)", "note": "1s of O in Hacac, bonded to C, and to Pd of the surface; its sort is unchecked against measurements", "r²SCAN": 530.29, "RPBE": 530.28, "PBEsol": 530.42}, {"member": "bare Ta(110)", "note": "1s of O in Hacac, bonded to C, and to 3 Ta of the surface; its sort is unchecked against measurements", "r²SCAN": 531.93, "RPBE": 531.97, "PBEsol": 532.17}, {"member": "bare W(110)", "note": "1s of O in Hacac, bonded to C, and to W of the surface; its sort is unchecked against measurements", "r²SCAN": 531.2, "RPBE": 531.24, "PBEsol": 531.42}, {"member": "bare Ir(111)", "note": "1s of O in Hacac, bonded to C, and to Ir of the surface; its sort is unchecked against measurements", "r²SCAN": 530.32, "RPBE": 530.4, "PBEsol": 530.57}, {"member": "bare Pt(111)", "note": "1s of O in Hacac, bonded to C, and to Pt of the surface; its sort is unchecked against measurements", "r²SCAN": 530.22, "RPBE": 530.27, "PBEsol": 530.42}], "agreement": {"margin": 0.1, "all methods": {"on_each_member's_sign": {"agree": 11, "disagree": 0}, "on_each_pair's_order": {"agree": 40, "disagree": 0, "too_close_to_tell": 15}}, "RPBE against r²SCAN": {"on_each_member's_sign": {"agree": 11, "disagree": 0}, "on_each_pair's_order": {"agree": 41, "disagree": 0, "too_close_to_tell": 14}, "mean_difference": 0.000909, "mean_absolute_difference_as_percent_of_the_mean_size": 0.0, "mean_absolute_difference_in_changes_between_members_as_percent_of_their_mean_size": 10.1}, "PBEsol against r²SCAN": {"on_each_member's_sign": {"agree": 11, "disagree": 0}, "on_each_pair's_order": {"agree": 40, "disagree": 0, "too_close_to_tell": 15}, "mean_difference": 0.166, "mean_absolute_difference_as_percent_of_the_mean_size": 0.0, "mean_absolute_difference_in_changes_between_members_as_percent_of_their_mean_size": 12.0}}}, {"quantity": "shift from free Hacac's O bonded to C, in eV", "methods_and_checks": ["Plane-wave PAW DFT in VASP 6.6.1, as the difference of total energies with and without a core hole, corrected on a surface for the hole's periodic images. Each functional takes the same structure, which r²SCAN+rVV10 in our DFT code relaxed, mostly from a learned potential's proposal. Each element's binding energies are tied to one measured line, so the functionals' agreement on their size shows little, and it's their changes between members that test them. The runs have a frozen core, and on our test molecules r²SCAN's 2p shifts of Al, Si, P and S were on average 6 to 7% larger than all-electron PySCF's, by up to 0.6 eV, and some metals' were off by as large a share or more. A small shift whose initial- and final-state parts nearly cancel can be off by a larger one. A member with unlike atoms of an element gives the sort that its note names. Unless the quantity names an element, that atom can be of another element from one member to the next, as the one that binds comes first. Outside metals each face has its own zero, its vacuum level, so a change of binding energy between faces includes that of their potentials, and spectra wouldn't show it as it stands. Members can differ in their site and coverage, and their own records have the known errors."], "members": [{"member": "bare Al(111)", "note": "1s of O in Hacac, bonded to C, and to Al of the surface; counted from free Hacac's O bonded to C; its sort is unchecked against measurements", "RPBE": -1.8, "PBEsol": -1.66}, {"member": "bare Co(0001)", "note": "1s of O in Hacac, bonded to C, and to 3 Co of the surface; counted from free Hacac's O bonded to C; its sort is unchecked against measurements", "RPBE": -1.07, "PBEsol": -0.77}, {"member": "bare Cu(111)", "note": "1s of O in Hacac, bonded to C, and to Cu of the surface; counted from free Hacac's O bonded to C; its sort is unchecked against measurements", "r²SCAN": -1.03, "RPBE": -1.28, "PBEsol": -1.06}, {"member": "bare Mo(110)", "note": "1s of O in Hacac, bonded to C, and to Mo of the surface; counted from free Hacac's O bonded to C; its sort is unchecked against measurements", "RPBE": -1.51, "PBEsol": -1.25}, {"member": "bare Ru(0001)", "note": "1s of O in Hacac, bonded to C, and to Ru of the surface; counted from free Hacac's O bonded to C; its sort is unchecked against measurements", "RPBE": -1.15, "PBEsol": -0.87}, {"member": "bare Rh(111)", "note": "1s of O in Hacac, bonded to C, and to Rh of the surface; counted from free Hacac's O bonded to C; its sort is unchecked against measurements", "RPBE": -1.77, "PBEsol": -1.49}, {"member": "bare Pd(111)", "note": "1s of O in Hacac, bonded to C, and to Pd of the surface; counted from free Hacac's O bonded to C; its sort is unchecked against measurements", "r²SCAN": -1.65, "RPBE": -1.77, "PBEsol": -1.51}, {"member": "bare Ta(110)", "note": "1s of O in Hacac, bonded to C, and to 3 Ta of the surface; counted from free Hacac's O bonded to C; its sort is unchecked against measurements", "RPBE": -0.5, "PBEsol": -0.28}, {"member": "bare W(110)", "note": "1s of O in Hacac, bonded to C, and to W of the surface; counted from free Hacac's O bonded to C; its sort is unchecked against measurements", "RPBE": -1.21, "PBEsol": -1.0}, {"member": "bare Ir(111)", "note": "1s of O in Hacac, bonded to C, and to Ir of the surface; counted from free Hacac's O bonded to C; its sort is unchecked against measurements", "RPBE": -1.38, "PBEsol": -1.11}, {"member": "bare Pt(111)", "note": "1s of O in Hacac, bonded to C, and to Pt of the surface; counted from free Hacac's O bonded to C; its sort is unchecked against measurements", "RPBE": -1.32, "PBEsol": -1.07}]}, {"quantity": "C 1s binding energy from the Fermi level, in eV", "methods_and_checks": ["Plane-wave PAW DFT in VASP 6.6.1, as the difference of total energies with and without a core hole, corrected on a surface for the hole's periodic images. Each functional takes the same structure, which r²SCAN+rVV10 in our DFT code relaxed, mostly from a learned potential's proposal. Each element's binding energies are tied to one measured line, so the functionals' agreement on their size shows little, and it's their changes between members that test them. The runs have a frozen core, and on our test molecules r²SCAN's 2p shifts of Al, Si, P and S were on average 6 to 7% larger than all-electron PySCF's, by up to 0.6 eV, and some metals' were off by as large a share or more. A small shift whose initial- and final-state parts nearly cancel can be off by a larger one. A member with unlike atoms of an element gives the sort that its note names. Unless the quantity names an element, that atom can be of another element from one member to the next, as the one that binds comes first. Outside metals each face has its own zero, its vacuum level, so a change of binding energy between faces includes that of their potentials, and spectra wouldn't show it as it stands. Members can differ in their site and coverage, and their own records have the known errors."], "members": [{"member": "bare Al(111)", "note": "1s of C in Hacac, bonded to 2 C and O, and to Al of the surface; its sort is unchecked against measurements", "r²SCAN": 285.49, "RPBE": 285.46, "PBEsol": 285.63}, {"member": "bare Co(0001)", "note": "1s of C in Hacac, bonded to H and 2 C, and to 2 Co of the surface; its sort is unchecked against measurements", "r²SCAN": 284.51, "RPBE": 284.52, "PBEsol": 284.62}, {"member": "bare Cu(111)", "note": "1s of C in Hacac, bonded to O and 2 C; its sort is unchecked against measurements", "r²SCAN": 285.86, "RPBE": 285.69, "PBEsol": 285.84}, {"member": "bare Mo(110)", "note": "1s of C in Hacac, bonded to O and 2 C, and to 2 Mo of the surface; its sort is unchecked against measurements", "r²SCAN": 286.13, "RPBE": 286.11, "PBEsol": 286.28}, {"member": "bare Ru(0001)", "note": "1s of C in Hacac, bonded to O and 2 C, and to Ru of the surface; its sort is unchecked against measurements", "r²SCAN": 285.99, "RPBE": 285.95, "PBEsol": 286.11}, {"member": "bare Rh(111)", "note": "1s of C in Hacac, bonded to O and 2 C, and to Rh of the surface; the mean of 1 at 285.15 and 1 at 285.71 in r²SCAN; its sort is unchecked against measurements", "r²SCAN": 285.43, "RPBE": 285.43, "PBEsol": 285.56}, {"member": "bare Pd(111)", "note": "1s of C in Hacac, bonded to H and 2 C, and to Pd of the surface; its sort is unchecked against measurements", "r²SCAN": 284.13, "RPBE": 284.14, "PBEsol": 284.22}, {"member": "bare Ta(110)", "note": "1s of C in Hacac, bonded to H and 2 C, and to 2 Ta of the surface; its sort is unchecked against measurements", "r²SCAN": 284.22, "RPBE": 284.29, "PBEsol": 284.41}, {"member": "bare W(110)", "note": "1s of C in Hacac, bonded to O and 2 C, and to 2 W of the surface; its sort is unchecked against measurements", "r²SCAN": 286.27, "RPBE": 286.26, "PBEsol": 286.41}, {"member": "bare Ir(111)", "note": "1s of C in Hacac, bonded to O and 2 C, and to Ir of the surface; the mean of 1 at 285.11 and 1 at 285.77 in r²SCAN; its sort is unchecked against measurements", "r²SCAN": 285.44, "RPBE": 285.46, "PBEsol": 285.6}, {"member": "bare Pt(111)", "note": "1s of C in Hacac, bonded to O and 2 C, and to Pt of the surface; its sort is unchecked against measurements", "r²SCAN": 285.31, "RPBE": 285.32, "PBEsol": 285.45}]}, {"quantity": "shift from free Hacac's C bonded to O and 2 C, in eV", "methods_and_checks": ["Plane-wave PAW DFT in VASP 6.6.1, as the difference of total energies with and without a core hole, corrected on a surface for the hole's periodic images. Each functional takes the same structure, which r²SCAN+rVV10 in our DFT code relaxed, mostly from a learned potential's proposal. Each element's binding energies are tied to one measured line, so the functionals' agreement on their size shows little, and it's their changes between members that test them. The runs have a frozen core, and on our test molecules r²SCAN's 2p shifts of Al, Si, P and S were on average 6 to 7% larger than all-electron PySCF's, by up to 0.6 eV, and some metals' were off by as large a share or more. A small shift whose initial- and final-state parts nearly cancel can be off by a larger one. A member with unlike atoms of an element gives the sort that its note names. Unless the quantity names an element, that atom can be of another element from one member to the next, as the one that binds comes first. Outside metals each face has its own zero, its vacuum level, so a change of binding energy between faces includes that of their potentials, and spectra wouldn't show it as it stands. Members can differ in their site and coverage, and their own records have the known errors."], "members": [{"member": "bare Al(111)", "note": "1s of C in Hacac, bonded to 2 C and O, and to Al of the surface; counted from free Hacac's C bonded to O and 2 C (the one at 292.87 eV in r²SCAN, 1.31, 1.38 and 1.49 Å from its heavy neighbours); its sort is unchecked against measurements", "r²SCAN": -3.32, "RPBE": -3.22, "PBEsol": -3.14}, {"member": "bare Co(0001)", "note": "1s of C in Hacac, bonded to O and 2 C, and to Co of the surface; counted from free Hacac's C bonded to O and 2 C (the mean of 2 such atoms, at 292.87 eV in r²SCAN); its sort is unchecked against measurements", "r²SCAN": -2.52, "RPBE": -2.46, "PBEsol": -2.19}, {"member": "bare Cu(111)", "note": "1s of C in Hacac, bonded to O and 2 C; counted from free Hacac's C bonded to O and 2 C (the mean of 2 such atoms, at 292.87 eV in r²SCAN); its sort is unchecked against measurements", "r²SCAN": -2.16, "RPBE": -2.33, "PBEsol": -2.09}, {"member": "bare Mo(110)", "note": "1s of C in Hacac, bonded to O and 2 C, and to 2 Mo of the surface; counted from free Hacac's C bonded to O and 2 C (the one at 292.87 eV in r²SCAN, 1.31, 1.38 and 1.49 Å from its heavy neighbours); its sort is unchecked against measurements", "r²SCAN": -2.11, "RPBE": -2.08, "PBEsol": -1.85}, {"member": "bare Ru(0001)", "note": "1s of C in Hacac, bonded to O and 2 C, and to Ru of the surface; counted from free Hacac's C bonded to O and 2 C (the mean of 2 such atoms, at 292.87 eV in r²SCAN); its sort is unchecked against measurements", "r²SCAN": -1.83, "RPBE": -1.82, "PBEsol": -1.57}, {"member": "bare Rh(111)", "note": "1s of C in Hacac, bonded to O and 2 C, and to Rh of the surface; the mean of 1 at -2.58 and 1 at -2.02 in r²SCAN; counted from free Hacac's C bonded to O and 2 C (the one at 292.87 eV in r²SCAN, 1.25, 1.43 and 1.50 Å from its heavy neighbours) and free Hacac's C bonded to O and 2 C (the one at 292.87 eV in r²SCAN, 1.31, 1.38 and 1.49 Å from its heavy neighbours); its sort is unchecked against measurements", "r²SCAN": -2.3, "RPBE": -2.24, "PBEsol": -2.0}, {"member": "bare Pd(111)", "note": "1s of C in Hacac, bonded to O and 2 C, and to Pd of the surface; the mean of 1 at -2.07 and 1 at -1.77 in r²SCAN; counted from free Hacac's C bonded to O and 2 C (the one at 292.87 eV in r²SCAN, 1.25, 1.43 and 1.50 Å from its heavy neighbours) and free Hacac's C bonded to O and 2 C (the one at 292.87 eV in r²SCAN, 1.31, 1.38 and 1.49 Å from its heavy neighbours); its sort is unchecked against measurements", "r²SCAN": -1.92, "RPBE": -1.95, "PBEsol": -1.72}, {"member": "bare Ta(110)", "note": "1s of C in Hacac, bonded to O and 2 C, and to 2 Ta of the surface; counted from free Hacac's C bonded to O and 2 C (the one at 292.87 eV in r²SCAN, 1.25, 1.43 and 1.50 Å from its heavy neighbours); its sort is unchecked against measurements", "r²SCAN": -2.23, "RPBE": -2.2, "PBEsol": -2.03}, {"member": "bare W(110)", "note": "1s of C in Hacac, bonded to O and 2 C, and to 2 W of the surface; counted from free Hacac's C bonded to O and 2 C (the one at 292.87 eV in r²SCAN, 1.31, 1.38 and 1.49 Å from its heavy neighbours); its sort is unchecked against measurements", "r²SCAN": -1.69, "RPBE": -1.71, "PBEsol": -1.54}, {"member": "bare Ir(111)", "note": "1s of C in Hacac, bonded to O and 2 C, and to Ir of the surface; the mean of 1 at -2.19 and 1 at -1.53 in r²SCAN; counted from free Hacac's C bonded to O and 2 C (the one at 292.87 eV in r²SCAN, 1.25, 1.43 and 1.50 Å from its heavy neighbours) and free Hacac's C bonded to O and 2 C (the one at 292.87 eV in r²SCAN, 1.31, 1.38 and 1.49 Å from its heavy neighbours); its sort is unchecked against measurements", "r²SCAN": -1.86, "RPBE": -1.83, "PBEsol": -1.61}, {"member": "bare Pt(111)", "note": "1s of C in Hacac, bonded to O and 2 C, and to Pt of the surface; counted from free Hacac's C bonded to O and 2 C (the one at 292.87 eV in r²SCAN, 1.25, 1.43 and 1.50 Å from its heavy neighbours); its sort is unchecked against measurements", "r²SCAN": -1.77, "RPBE": -1.78, "PBEsol": -1.56}], "agreement": {"margin": 0.1, "all methods": {"on_each_member's_sign": {"agree": 11, "disagree": 0}, "on_each_pair's_order": {"agree": 42, "disagree": 0, "too_close_to_tell": 13}}, "RPBE against r²SCAN": {"on_each_member's_sign": {"agree": 11, "disagree": 0}, "on_each_pair's_order": {"agree": 45, "disagree": 0, "too_close_to_tell": 10}, "mean_difference": 0.00818, "mean_absolute_difference_as_percent_of_the_mean_size": 2.3, "mean_absolute_difference_in_changes_between_members_as_percent_of_their_mean_size": 15.1}, "PBEsol against r²SCAN": {"on_each_member's_sign": {"agree": 11, "disagree": 0}, "on_each_pair's_order": {"agree": 42, "disagree": 0, "too_close_to_tell": 13}, "mean_difference": 0.219, "mean_absolute_difference_as_percent_of_the_mean_size": 10.2, "mean_absolute_difference_in_changes_between_members_as_percent_of_their_mean_size": 17.1}}}, {"quantity": "shift from free Hacac's O bonded to H and C, in eV", "methods_and_checks": ["Plane-wave PAW DFT in VASP 6.6.1, as the difference of total energies with and without a core hole, corrected on a surface for the hole's periodic images. Each functional takes the same structure, which r²SCAN+rVV10 in our DFT code relaxed, mostly from a learned potential's proposal. Each element's binding energies are tied to one measured line, so the functionals' agreement on their size shows little, and it's their changes between members that test them. The runs have a frozen core, and on our test molecules r²SCAN's 2p shifts of Al, Si, P and S were on average 6 to 7% larger than all-electron PySCF's, by up to 0.6 eV, and some metals' were off by as large a share or more. A small shift whose initial- and final-state parts nearly cancel can be off by a larger one. A member with unlike atoms of an element gives the sort that its note names. Unless the quantity names an element, that atom can be of another element from one member to the next, as the one that binds comes first. Outside metals each face has its own zero, its vacuum level, so a change of binding energy between faces includes that of their potentials, and spectra wouldn't show it as it stands. Members can differ in their site and coverage, and their own records have the known errors."], "members": [{"member": "bare Al(111)", "note": "1s of O in Hacac, bonded to H and C, and to Al of the surface; counted from free Hacac's O bonded to H and C; its sort is unchecked against measurements", "r²SCAN": -1.63, "RPBE": -1.67, "PBEsol": -1.57}, {"member": "bare Co(0001)", "note": "1s of O in Hacac, bonded to H and C; counted from free Hacac's O bonded to H and C; its sort is unchecked against measurements", "r²SCAN": -1.36, "RPBE": -1.53, "PBEsol": -1.34}, {"member": "bare Cu(111)", "note": "1s of O in Hacac, bonded to H and C; counted from free Hacac's O bonded to H and C; its sort is unchecked against measurements", "r²SCAN": -0.89, "RPBE": -1.12, "PBEsol": -0.96}, {"member": "bare Mo(110)", "note": "1s of O in Hacac, bonded to H and C, and to Mo of the surface; counted from free Hacac's O bonded to H and C; its sort is unchecked against measurements", "r²SCAN": -1.3, "RPBE": -1.4, "PBEsol": -1.15}, {"member": "bare Ru(0001)", "note": "1s of O in Hacac, bonded to H and C, and to Ru of the surface; counted from free Hacac's O bonded to H and C; its sort is unchecked against measurements", "r²SCAN": -0.99, "PBEsol": -0.85}, {"member": "bare Rh(111)", "note": "1s of O in Hacac, bonded to H and C, and to Rh of the surface; counted from free Hacac's O bonded to H and C; its sort is unchecked against measurements", "r²SCAN": -1.36, "RPBE": -1.42}, {"member": "bare Pd(111)", "note": "1s of O in Hacac, bonded to H and C; counted from free Hacac's O bonded to H and C; its sort is unchecked against measurements", "r²SCAN": -1.24, "RPBE": -1.37, "PBEsol": -1.19}, {"member": "bare Ta(110)", "note": "1s of O in Hacac, bonded to H and C, and to Ta of the surface; counted from free Hacac's O bonded to H and C; its sort is unchecked against measurements", "r²SCAN": -0.17, "RPBE": -0.34, "PBEsol": -0.17}, {"member": "bare W(110)", "note": "1s of O in Hacac, bonded to H and C, and to W of the surface; counted from free Hacac's O bonded to H and C; its sort is unchecked against measurements", "r²SCAN": -0.96, "RPBE": -1.08, "PBEsol": -0.89}, {"member": "bare Ir(111)", "note": "1s of O in Hacac, bonded to H and C, and to Ir of the surface; counted from free Hacac's O bonded to H and C; its sort is unchecked against measurements", "r²SCAN": -1.06, "RPBE": -1.14, "PBEsol": -0.93}, {"member": "bare Pt(111)", "note": "1s of O in Hacac, bonded to H and C; counted from free Hacac's O bonded to H and C; its sort is unchecked against measurements", "r²SCAN": -0.69, "RPBE": -0.87, "PBEsol": -0.69}]}, {"quantity": "shift from free Hacac's C bonded to 3 H and C, in eV", "methods_and_checks": ["Plane-wave PAW DFT in VASP 6.6.1, as the difference of total energies with and without a core hole, corrected on a surface for the hole's periodic images. Each functional takes the same structure, which r²SCAN+rVV10 in our DFT code relaxed, mostly from a learned potential's proposal. Each element's binding energies are tied to one measured line, so the functionals' agreement on their size shows little, and it's their changes between members that test them. The runs have a frozen core, and on our test molecules r²SCAN's 2p shifts of Al, Si, P and S were on average 6 to 7% larger than all-electron PySCF's, by up to 0.6 eV, and some metals' were off by as large a share or more. A small shift whose initial- and final-state parts nearly cancel can be off by a larger one. A member with unlike atoms of an element gives the sort that its note names. Unless the quantity names an element, that atom can be of another element from one member to the next, as the one that binds comes first. Outside metals each face has its own zero, its vacuum level, so a change of binding energy between faces includes that of their potentials, and spectra wouldn't show it as it stands. Members can differ in their site and coverage, and their own records have the known errors."], "members": [{"member": "bare Al(111)", "note": "1s of C in Hacac, bonded to 3 H and C; counted from free Hacac's C bonded to 3 H and C (the one at 290.88 eV in r²SCAN, 1.50 Å from its heavy neighbour); its own record has a doubt; its sort is unchecked against measurements. With a hole in every cell the work function is under 2 eV, so the species probably draws too many electrons. Of its like atoms that share a line, only the one with the hole gives the shift. They differ in the gas, so a step to another member can include a change of atom.", "r²SCAN": -1.54, "RPBE": -1.57, "PBEsol": -1.53}, {"member": "bare Co(0001)", "note": "1s of C in Hacac, bonded to 3 H and C; counted from free Hacac's C bonded to 3 H and C (the one at 291.21 eV in r²SCAN, 1.49 Å from its heavy neighbour); its sort is unchecked against measurements. Of its like atoms that share a line, only the one with the hole gives the shift. They differ in the gas, so a step to another member can include a change of atom.", "r²SCAN": -1.6, "RPBE": -1.76, "PBEsol": -1.59}, {"member": "bare Cu(111)", "note": "1s of C in Hacac, bonded to 3 H and C; counted from free Hacac's C bonded to 3 H and C (the one at 290.88 eV in r²SCAN, 1.50 Å from its heavy neighbour); its sort is unchecked against measurements. Of its like atoms that share a line, only the one with the hole gives the shift. They differ in the gas, so a step to another member can include a change of atom.", "r²SCAN": -1.02, "RPBE": -1.22, "PBEsol": -1.1}, {"member": "bare Mo(110)", "note": "1s of C in Hacac, bonded to 3 H and C, and to Mo of the surface; counted from free Hacac's C bonded to 3 H and C (the one at 291.21 eV in r²SCAN, 1.49 Å from its heavy neighbour); its sort is unchecked against measurements", "r²SCAN": -1.44, "RPBE": -1.56, "PBEsol": -1.35}, {"member": "bare Ru(0001)", "note": "1s of C in Hacac, bonded to 3 H and C, and to Ru of the surface; counted from free Hacac's C bonded to 3 H and C (the one at 290.88 eV in r²SCAN, 1.50 Å from its heavy neighbour); its sort is unchecked against measurements", "r²SCAN": -0.82, "RPBE": -0.95, "PBEsol": -0.74}, {"member": "bare Rh(111)", "note": "1s of C in Hacac, bonded to 3 H and C; the mean of 1 at -1.47 and 1 at -1.56 in r²SCAN; counted from free Hacac's C bonded to 3 H and C (the one at 290.88 eV in r²SCAN, 1.50 Å from its heavy neighbour) and free Hacac's C bonded to 3 H and C (the one at 291.21 eV in r²SCAN, 1.49 Å from its heavy neighbour); its sort is unchecked against measurements", "r²SCAN": -1.52, "RPBE": -1.58, "PBEsol": -1.44}, {"member": "bare Pd(111)", "note": "1s of C in Hacac, bonded to 3 H and C; counted from free Hacac's C bonded to 3 H and C (the one at 290.88 eV in r²SCAN, 1.50 Å from its heavy neighbour); its sort is unchecked against measurements. Of its like atoms that share a line, only the one with the hole gives the shift. They differ in the gas, so a step to another member can include a change of atom.", "r²SCAN": -1.29, "PBEsol": -1.27}, {"member": "bare Ta(110)", "note": "1s of C in Hacac, bonded to 3 H and C; counted from free Hacac's C bonded to 3 H and C (the one at 291.21 eV in r²SCAN, 1.49 Å from its heavy neighbour); its sort is unchecked against measurements. Of its like atoms that share a line, only the one with the hole gives the shift. They differ in the gas, so a step to another member can include a change of atom.", "r²SCAN": -1.35, "RPBE": -1.46}, {"member": "bare W(110)", "note": "1s of C in Hacac, bonded to 3 H and C, and to W of the surface; counted from free Hacac's C bonded to 3 H and C (the one at 290.88 eV in r²SCAN, 1.50 Å from its heavy neighbour); its sort is unchecked against measurements. Of its like atoms that share a line, only the one with the hole gives the shift. They differ in the gas, so a step to another member can include a change of atom.", "r²SCAN": -1.0, "RPBE": -1.14, "PBEsol": -1.0}, {"member": "bare Ir(111)", "note": "1s of C in Hacac, bonded to 3 H and C; the mean of 1 at -1.24 and 1 at -1.30 in r²SCAN; counted from free Hacac's C bonded to 3 H and C (the one at 290.88 eV in r²SCAN, 1.50 Å from its heavy neighbour) and free Hacac's C bonded to 3 H and C (the one at 291.21 eV in r²SCAN, 1.49 Å from its heavy neighbour); its sort is unchecked against measurements", "r²SCAN": -1.27, "PBEsol": -1.19}, {"member": "bare Pt(111)", "r²SCAN": -0.97, "RPBE": -1.1, "PBEsol": -0.97}]}, {"quantity": "shift from free Hacac's C bonded to H and 2 C, in eV", "methods_and_checks": ["Plane-wave PAW DFT in VASP 6.6.1, as the difference of total energies with and without a core hole, corrected on a surface for the hole's periodic images. Each functional takes the same structure, which r²SCAN+rVV10 in our DFT code relaxed, mostly from a learned potential's proposal. Each element's binding energies are tied to one measured line, so the functionals' agreement on their size shows little, and it's their changes between members that test them. The runs have a frozen core, and on our test molecules r²SCAN's 2p shifts of Al, Si, P and S were on average 6 to 7% larger than all-electron PySCF's, by up to 0.6 eV, and some metals' were off by as large a share or more. A small shift whose initial- and final-state parts nearly cancel can be off by a larger one. A member with unlike atoms of an element gives the sort that its note names. Unless the quantity names an element, that atom can be of another element from one member to the next, as the one that binds comes first. Outside metals each face has its own zero, its vacuum level, so a change of binding energy between faces includes that of their potentials, and spectra wouldn't show it as it stands. Members can differ in their site and coverage, and their own records have the known errors."], "members": [{"member": "bare Al(111)", "note": "1s of C in Hacac, bonded to H and 2 C; counted from free Hacac's C bonded to H and 2 C; its sort is unchecked against measurements", "r²SCAN": -1.97, "RPBE": -2.01, "PBEsol": -1.93}, {"member": "bare Co(0001)", "note": "1s of C in Hacac, bonded to H and 2 C, and to 2 Co of the surface; counted from free Hacac's C bonded to H and 2 C; its sort is unchecked against measurements", "r²SCAN": -0.61, "RPBE": -0.75, "PBEsol": -0.52}, {"member": "bare Cu(111)", "note": "1s of C in Hacac, bonded to H and 2 C; counted from free Hacac's C bonded to H and 2 C; its sort is unchecked against measurements", "r²SCAN": -0.9, "RPBE": -1.14, "PBEsol": -0.98}, {"member": "bare Mo(110)", "note": "1s of C in Hacac, bonded to H and 2 C, and to Mo of the surface; counted from free Hacac's C bonded to H and 2 C; its sort is unchecked against measurements", "r²SCAN": -1.34, "RPBE": -1.44, "PBEsol": -1.22}, {"member": "bare Ru(0001)", "note": "1s of C in Hacac, bonded to H and 2 C, and to Ru of the surface; counted from free Hacac's C bonded to H and 2 C; its sort is unchecked against measurements", "r²SCAN": -0.67, "RPBE": -0.77, "PBEsol": -0.56}, {"member": "bare Rh(111)", "note": "1s of C in Hacac, bonded to H and 2 C, and to Rh of the surface; counted from free Hacac's C bonded to H and 2 C; its sort is unchecked against measurements", "r²SCAN": -0.83, "RPBE": -0.88, "PBEsol": -0.66}, {"member": "bare Pd(111)", "note": "1s of C in Hacac, bonded to H and 2 C, and to Pd of the surface; counted from free Hacac's C bonded to H and 2 C; its sort is unchecked against measurements", "r²SCAN": -0.73, "PBEsol": -0.63}, {"member": "bare Ta(110)", "note": "1s of C in Hacac, bonded to H and 2 C, and to 2 Ta of the surface; counted from free Hacac's C bonded to H and 2 C; its sort is unchecked against measurements", "r²SCAN": -1.03, "RPBE": -1.11, "PBEsol": -0.95}, {"member": "bare W(110)", "note": "1s of C in Hacac, bonded to H and 2 C, and to W of the surface; counted from free Hacac's C bonded to H and 2 C; its sort is unchecked against measurements", "r²SCAN": -1.14, "RPBE": -1.26, "PBEsol": -1.1}, {"member": "bare Ir(111)", "note": "1s of C in Hacac, bonded to H and 2 C, and to Ir of the surface; counted from free Hacac's C bonded to H and 2 C; its sort is unchecked against measurements", "r²SCAN": -0.4, "RPBE": -0.48, "PBEsol": -0.28}, {"member": "bare Pt(111)", "note": "1s of C in Hacac, bonded to H and 2 C, and to Pt of the surface; counted from free Hacac's C bonded to H and 2 C; its sort is unchecked against measurements", "r²SCAN": -0.28, "RPBE": -0.41, "PBEsol": -0.24}]}, {"quantity": "shift from the substrate's own line, of a surface atom that the species has changed, in eV", "methods_and_checks": ["Plane-wave PAW DFT in VASP 6.6.1, as the difference of total energies with and without a core hole, corrected on a surface for the hole's periodic images. Each functional takes the same structure, which r²SCAN+rVV10 in our DFT code relaxed, mostly from a learned potential's proposal. Each element's binding energies are tied to one measured line, so the functionals' agreement on their size shows little, and it's their changes between members that test them. The runs have a frozen core, and on our test molecules r²SCAN's 2p shifts of Al, Si, P and S were on average 6 to 7% larger than all-electron PySCF's, by up to 0.6 eV, and some metals' were off by as large a share or more. A small shift whose initial- and final-state parts nearly cancel can be off by a larger one. A member with unlike atoms of an element gives the sort that its note names. Unless the quantity names an element, that atom can be of another element from one member to the next, as the one that binds comes first. Outside metals each face has its own zero, its vacuum level, so a change of binding energy between faces includes that of their potentials, and spectra wouldn't show it as it stands. Members can differ in their site and coverage, and their own records have the known errors."], "members": [{"member": "bare Al(111)", "note": "2p3/2 of surface Al bonded to 8 Al, and to O of the species; its sort is unchecked against measurements", "r²SCAN": 0.3, "RPBE": 0.33, "PBEsol": 0.32}, {"member": "bare Co(0001)", "note": "2p3/2 of surface Co bonded to 9 Co, and to 2 C and O of the species; its own record has a doubt; its sort is unchecked against measurements", "r²SCAN": -0.06, "RPBE": -0.13, "PBEsol": -0.15}, {"member": "bare Cu(111)", "note": "2p3/2 of surface Cu bonded to 9 Cu, and to O of the species; its sort is unchecked against measurements", "r²SCAN": -0.34, "RPBE": -0.35, "PBEsol": -0.36}, {"member": "bare Mo(110)", "note": "3d5/2 of surface Mo bonded to 10 Mo, and to O of the species; its sort is unchecked against measurements", "r²SCAN": 0.01, "RPBE": -0.02, "PBEsol": -0.01}, {"member": "bare Ru(0001)", "note": "3d5/2 of surface Ru bonded to 9 Ru, and to O of the species; its sort is unchecked against measurements", "r²SCAN": -0.19, "RPBE": -0.18, "PBEsol": -0.15}, {"member": "bare Rh(111)", "note": "3d5/2 of surface Rh bonded to 9 Rh, and to O of the species; its sort is unchecked against measurements", "r²SCAN": -0.35, "RPBE": -0.37, "PBEsol": -0.36}, {"member": "bare Pd(111)", "note": "3d5/2 of surface Pd bonded to 9 Pd, and to O of the species; its sort is unchecked against measurements", "r²SCAN": 0.03, "RPBE": -0.01, "PBEsol": 0.0}, {"member": "bare Ta(110)", "note": "4f7/2 of surface Ta bonded to 10 Ta, and to O of the species; its sort is unchecked against measurements", "r²SCAN": 0.71, "RPBE": 0.67, "PBEsol": 0.68}, {"member": "bare W(110)", "note": "4f7/2 of surface W bonded to 10 W, and to O of the species; its sort is unchecked against measurements", "r²SCAN": 0.02, "RPBE": 0.01, "PBEsol": 0.02}, {"member": "bare Ir(111)", "note": "4f7/2 of surface Ir bonded to 9 Ir, and to O of the species; its sort is unchecked against measurements", "r²SCAN": -0.32, "RPBE": -0.33, "PBEsol": -0.31}, {"member": "bare Pt(111)", "note": "4f7/2 of surface Pt bonded to 9 Pt, and to O of the species; its sort is unchecked against measurements", "r²SCAN": 0.23, "RPBE": 0.17, "PBEsol": 0.17}], "agreement": {"margin": 0.1, "all methods": {"on_each_member's_sign": {"agree": 7, "disagree": 0, "too_close_to_tell": 4}, "on_each_pair's_order": {"agree": 44, "disagree": 0, "too_close_to_tell": 11}}, "RPBE against r²SCAN": {"on_each_member's_sign": {"agree": 7, "disagree": 0, "too_close_to_tell": 4}, "on_each_pair's_order": {"agree": 44, "disagree": 0, "too_close_to_tell": 11}, "mean_difference": -0.0227, "mean_absolute_difference_as_percent_of_the_mean_size": 12.9, "mean_absolute_difference_in_changes_between_members_as_percent_of_their_mean_size": 9.5}, "PBEsol against r²SCAN": {"on_each_member's_sign": {"agree": 7, "disagree": 0, "too_close_to_tell": 4}, "on_each_pair's_order": {"agree": 44, "disagree": 0, "too_close_to_tell": 11}, "mean_difference": -0.0173, "mean_absolute_difference_as_percent_of_the_mean_size": 12.9, "mean_absolute_difference_in_changes_between_members_as_percent_of_their_mean_size": 11.6}}}]}